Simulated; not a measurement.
{"formula": "HoIr2", "space_group": "Fd-3m", "property": "surface energy and work function", "of": {"face": "(1 1 1)", "termination": "half a plane of Ir, with Ho at 0.54 Å beneath it as cut"}, "method": {"name": "r²SCAN on a slab", "program": "our DFT code", "known_error": "In our r²SCAN tests, work functions were 0.2 eV too low on average and up to 0.7 (37 faces of 16 crystals), and five elements' mean surface energies within 21% of measurement; compounds' are untested."}, "notes": ["The surface stress is rough: in our test on one face of a metal, it went from 0.8 to 1.9 N/m with the mesh and the thickness.", "The cut leaves half of one plane on each side, and a face that ends in a whole plane can have very different values.", "The cut breaks 36.9 Ho–Ir (3.11 Å), 12.3 Ho–Ho (3.25 Å) and 12.3 Ir–Ir (2.65 Å) bonds per nm², for the two new faces together.", "The slab is bare and stoichiometric. A learned potential (PET-OMat) chose its cut and starting positions, from which r²SCAN relaxed it. A reconstruction may have been missed, and no other thickness was tried.", "The values leave out spin–orbit coupling.", "The remaining notes are on the crystal's structure and ground state.", "Ho is calculated as trivalent, with its 4f electrons held in the core, so their moment and levels are left out. Its PAW file is pslibrary's, regenerated with an added f projector that was set by agreement with VASP.", "The ground state's values with spin–orbit coupling are our DFT code's without it, plus the changes that VASP finds in r²SCAN, since our DFT code can't add it with our PAW files that hold 4f electrons in the core."], "values": {"surface_energy_J_per_m2": 2.22, "work_function_eV": 3.08, "tensile_surface_stress_averaged_over_directions_N_per_m": 3.2, "outer_atoms_move_out_from_slab_middle_A": {"Ir": -0.09}}, "structure": {"origin_choice": 2, "cell": {"a": 7.507}, "sites": [["Ho", "8a", 0.125, 0.125, 0.125], ["Ir", "16d", 0.5, 0.5, 0.5]], "relaxed_in": "r²SCAN", "starting_structure": "a measured one from the Crystallography Open Database", "slab": {"atoms": 48, "thickness_A": 17.3, "surface_cell": {"a": 5.31, "b": 9.19, "gamma": 90.0}}}, "ground_state": {"method": "r²SCAN", "program": "our DFT code", "energy_above_hull_meV_per_atom": 0, "magnetic_order_without_4f_moments": "none"}, "notes_on_the_results": {"notes": ["Another cut of this face gives 2.25 J/m², as the mean of its two sides.", "Another cut of this face gives 2.23 J/m², as the mean of its two sides.", "The remaining notes are on the crystal's structure and ground state.", "Spin–orbit coupling takes the ground state's density of states at the Fermi level from 0.52 to 0.64 per eV per atom."]}, "run_times": {"this_property": ["The learned potential PET-OMat, first guess at the structure, which DFT may not use (6 atoms): 10 s on 4 vCPUs (Intel Xeon).", "The learned potential PET-OMat, screening and relaxations of candidate slabs, 3 runs (at most 112 atoms): from 31 s (1 face) to 99 s (7 faces) on 16 vCPUs (AMD EPYC), summing to 3.0 min.", "Our DFT code, r²SCAN relaxation in a fixed cell, 8 runs (cell with vacuum): from 27 s (48 atoms, 25 k-points, 6 steps) to 3.7 min (48 atoms, 28 k-points, 5 steps) on 16 vCPUs, summing to 13 min.", "Our DFT code, r²SCAN single point, 12 runs: from 42 s (24 atoms, 121 k-points, cell with vacuum) to 4.1 min (48 atoms, 66 k-points, cell with vacuum) on 16 vCPUs, summing to 24 min.", "Our DFT code, r²SCAN single point, 3 runs (6 atoms): from 58 s (1,815 k-points) to 1.8 min (1,914 k-points) on 4 vCPUs (Intel Xeon), summing to 3.9 min.", "Together these used 11 vCPU-hours.", "These runs were for 8 cuts of its faces together."]}}